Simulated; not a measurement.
{"formula": "SrFe6Ge6", "space_group": "P6/mmm", "property": "optical response and colour of a metal", "method": {"name": "r²SCAN", "program": "dft", "known_error": "In our tests on 21 metals, its reflectance near 633 nm missed the measured one by 4 percentage points in the median, but by 19 to 28 in copper, TiN and AuAl₂, and in an earlier test by 38 in VN."}, "notes": ["The spectrum is that of independent particles, without local fields or spin–orbit coupling. The free electrons' damping isn't calculated, but taken as 0.1 eV. The transitions between bands are smeared by 0.1 eV, and their lifetimes, which would smooth peaks and dips, are left out.", "A reflectance is a flat surface's at normal incidence, and the colour is that of its mirror reflection in daylight. They and ε are means over polarisations. The film is free-standing and has that mean ε, and the sunlight is AM1.5G. The sphere is far smaller than the wavelength, and a value for a range is a mean over photon energy.", "These are the figures of the magnetic order that is given, and can change much with that order. The plasma energy and colour can be far off if the moments are false.", "The lowest plasmon is taken as the first energy at which ε₁ rises through zero with an ε₂ under 2, or under 5 if that zero is sharp. The strongest peak of energy loss can lie far higher. Over 8 eV ε₁ often grazes zero, so the plasmon can be many eV wide, and another zero could have counted. Its energy hasn't been tested against measurement.", "The remaining notes are on the crystal's structure and ground state.", "r²SCAN puts the magnetic metals Cr, Fe and Co too low in energy beside many of their compounds, so one that has been made can seem unstable, most of all where that element is among its competing phases.", "r²SCAN can give a metal moments that are too large, or that the real one lacks, and can choose the wrong order."], "structure": {"cell": {"a": 5.181, "c": 8.24}, "sites": [["Sr", "1a", 0, 0, 0], ["Fe", "6i", 0.5, 0, 0.253], ["Ge", "2c", "1/3", "2/3", 0], ["Ge", "2d", "1/3", "2/3", 0.5], ["Ge", "2e", 0, 0, 0.3501]], "relaxed_in": "r²SCAN", "starting_structure": "a guess, made by putting other elements into another crystal's structure, and relaxing or resizing it with learned potentials"}, "values": {"unscreened_plasma_energy_of_free_electrons_eV": 1.82, "least_unscreened_plasma_energy_over_polarisations_eV": 1.69, "polarisation_of_plasmon_and_onset": "across c", "lowest_plasmon_eV": 16.92, "interband_onset_eV": null, "reflectance_percent": {"450 nm": 50, "550 nm": 50, "633 nm": 49, "650 nm": 50}, "permittivity_at_633_nm": {"ε1": 6.6, "ε2": 20}, "interband_ε2": {"0.5 eV": 56, "0.75 eV": 49, "1 eV": 35, "1.25 eV": 30, "1.5 eV": 25, "2 eV": 20, "3 eV": 18, "5 eV": 12}, "colour_CIELAB": {"L*": 76, "a*": -1, "b*": 0, "C*": 1}, "sunlight_absorbed_by_an_opaque_piece_percent": 46, "daylight_through_a_10_nm_film_percent": 22, "width_of_hyperbolic_range_eV": 0.0, "absorption_of_a_small_sphere_in_water_um2_per_um3": {"400 to 700 nm": 11, "700 to 1350 nm": 4.5}, "mean_interband_ε2_from_800_to_2500_nm": 38}, "ground_state": {"method": "r²SCAN", "program": "dft", "energy_above_hull_meV_per_atom": 102, "magnetic_order": "antiferromagnetic"}, "notes_on_the_results": {"notes": ["The free electrons' plasma energy is 1.82 eV (1.9 across c and 1.7 along c). The plasmon is given for light polarised across c, where the crystal conducts best. That polarisation's ε₁ first rises through zero at 0.18 eV, but with an ε₂ of 91 that is too damped to count as a plasmon. The lowest zero that is sharp, or has little loss, is the plasmon at 16.92 eV.", "For light polarised across c, the ε₂ of the transitions between bands is already over 1 at 0.3 eV, the lowest energy that is looked at, so no onset is given. A clear window, in which it stays under 1 just above the plasmon, is looked for only where the plasmon lies under 5 eV.", "At 633 nm, depending on the polarisation, it reflects 47% across c and 53% along c, a contrast of 7 points by the unrounded values.", "The absorption of a small sphere of it in water has no strong, clear peak between 0.5 and 5 eV, but rises to 43 μm² per μm³ by 5 eV. The sphere's plasmon needs ε₁ near −3.5 and a small ε₂.", "From 4.06 eV to 4.56 eV, ε₁ is negative for one polarisation and positive for another. But to count as hyperbolic it has to be larger in size than ε₂ in both, and no such range is 0.05 eV wide. Within that stretch it comes nearest at 4.43 eV, where ε is −1.9 + 14i across c and 2.1 + 16i along c."]}, "run_times": {"this_property": ["r²SCAN single point with independent-particle optics (13 atoms, 600 k-points, 190 bands, k·p interpolation between the k-points, spin-polarised): 3.2 min on 16 vCPUs (Intel Xeon)."]}}